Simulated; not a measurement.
{"fragment": "cyclo[CH(SiI2)CHCHCHCH]", "formula": "SiC5H5I2", "face": "C54-TiSi₂(111)", "about": "Part of a network of reactions for the thermal atomic layer deposition of TiSi2 on itself. The slab was cut from the crystal at rev-vdW-DF2's lattice (a = 4.805, b = 8.267, c = 8.541 Å), and is 6.9 Å thick, with its lowest 42% of atoms held and Si outermost. In rev-vdW-DF2 it had the lowest surface energy of 26 endings of 9 low-index faces that aren't polar, each in its smallest cell, at chemical potentials midway between those of the film's equilibria with its two neighbouring solids. In rev-vdW-DF2's tests of this slab with Cl, CO and an adatom, a finer k-mesh than the energies' moved an energy of adsorption by up to 0.01 eV (1.1%), a wider cell (where the site was the same) by 0.006 eV (0.5%), and more held layers by 0.04 eV (3.5%), where the percentages are of those energies' mean size. The film is taken to be this form of the crystal, though it may grow in another, or be amorphous.", "method": "Plane-wave PAW DFT. rev-vdW-DF2 made the structures and vibrations, from starts that learned potentials proposed, and r²SCAN+rVV10, optB88-vdW and RPBE are single points on those structures. optB88-vdW is close kin to rev-vdW-DF2, so their agreement shows little, and RPBE has no dispersion, so it binds large fragments too weakly. A star marks what is adsorbed. Each fragment is alone in its cell on a clean face, where a film that grows is crowded and rough. Energies are electronic, with no zero-point energy unless they say so. The slab is Ti24Si48, with its lowest 30 atoms held, in a cell of 1.36 nm² by 25 Å, with a dipole correction. Its k-mesh is 2×2 shifted for structures and 3×3 for energies, which are extrapolated from a Gaussian smearing of 0.2 eV. Each energy had a search for lower electronic states. rev-vdW-DF2's also tested for a magnet, and the other methods have spin only where it found one. Free molecules and solids were relaxed in rev-vdW-DF2 too, in cells and meshes of their own, and each method has one cutoff for them and the slab. Atoms count as bonded within 1.22 times the sum of their covalent radii plus 0.1 Å, and hollows of different stacking aren't told apart. Wavenumbers are with the slab held still, so by the reduced mass the stretch of a bond to one of its atoms is too low, by up to about half where that atom is much the lighter.", "search": "The learned potential PET-MAD relaxed 112 starts, which were made by docking it at random sites. It then tried 96 changes to the lowest. Another learned potential relaxed 144 more starts. DFT relaxed 5 of the proposed structures.", "known_errors": ["Against 9 binding energies of H, O and small molecules on Ru, Rh and Ir, derived from measurements, the mean absolute error was 0.33 eV (29% of the mean size) in rev-vdW-DF2, 0.49 (43%) in r²SCAN+rVV10, 0.33 (29%) in optB88-vdW and 0.29 (25%) in RPBE. In rev-vdW-DF2, all of them were too strong. RPBE's error is mostly that of NH₃ and two alkanes, which it binds too weakly or not at all. In rev-vdW-DF2, 7 differences between them of over 0.2 eV (0.61 on average) were 25% off, and 100% had the right sign. So rev-vdW-DF2 missed our pass mark (0.2 eV and 25%, with differences under 50% off and 85% right in sign). Trends between faces are barely tested. No measured case had a halogen, a precursor or a large ligand, or was on Mo or a compound.", "A random 75 early fragments were searched again, about three times as hard and from another seed. In rev-vdW-DF2 that found a state over 0.1 eV lower (3% of a mean formation energy) in 6 of them, by at most 0.8 eV. The larger ones among them had had about 50 to 65 starts on PET-MAD, where later ones have 112."], "first_starts_that_became_something_else_on_PET-MAD": {"cyclo[CH(SiI)CHCHCHCH]* + I*": 18, "cyclo[CH(Si)CHCHCHCH]* + 2 I*": 5, "cyclo[CCHCH(SiI2)CHCH]* + H*": 4, "[I][Si]([I])[CH]1[CH]2[CH][CH][CH]21*": 1, "others": 3}, "formation_energy_eV": {"reaction": "2 HI(g) + SiH4(g) + 5 CH4(g) → cyclo[CH(SiI2)CHCHCHCH]* + 10.5 H2(g)", "rev-vdW-DF2": 3.12, "r²SCAN+rVV10": 3.97, "optB88-vdW": 3.03, "RPBE": 5.55, "range": "2.52 eV, 64% of their mean size (0.94 eV without RPBE)", "signs": "agree"}, "in_rev-vdW-DF2": {"bonded": "Si to 1 Si and 1 Ti; I to 1 Si", "bonds_to_the_slab_Å": {"Si2–Ti(s)": [2.6], "Si2–Si(s)": [2.93], "I3–Si(s)": [3.05]}, "own_bonds_Å": {"I1–Si2": 2.64, "Si2–I3": 2.64, "Si2–C4": 1.98, "C4–C6": 1.48, "C6–C8": 1.37, "C8–C10": 1.45, "C4–C12": 1.49, "C10–C12": 1.37}, "bader_charge_e": -0.4, "bader_charges_e": {"I1": -0.43, "Si2": 0.97, "I3": -0.42, "C4": -0.55, "C6": -0.05, "C8": -0.05, "C10": -0.04, "C12": -0.09}, "work_function_eV": {"clean": 4.68, "with_it": 4.72}, "d_band_centre_of_the_bonded_atoms_when_clean_eV": 1.13, "largest_move_of_a_slab_atom_Å": 0.13, "wavenumbers_cm-1": "18 28 38 59 63 74 86 99 121 137 161 194 266 276 382 550 651 723 759 805 812 890 897 912 954 984 1025 1069 1098 1188 1273 1369 1419 1511 2977 3098 3109 3125 3139", "poses_and_their_eV_above_it_on_the_structures_mesh": [["Si to 1 Si and 1 Ti; I to 1 Si", 0.0], ["Si to 1 Si and 1 Ti", 0.02], ["Si to 2 Si and 1 Ti; I to 1 Si; C to 1 Si (×2)", 0.18], ["Si to 2 Si and 1 Ti; C to 1 Si (×2)", 0.24], ["Si to 1 Si and 1 Ti; I to 1 Si; C to 1 Si (×2)", 0.24]], "structure_Å": "I1 0.00 0.00 2.72; Si2 -2.40 0.02 1.60; I3 -3.28 -2.21 2.71; C4 -3.13 1.24 2.97; H5 -2.91 0.70 3.90; C6 -4.57 1.50 2.71; H7 -5.34 0.73 2.71; C8 -4.74 2.84 2.46; H9 -5.69 3.33 2.24; C10 -3.47 3.51 2.58; H11 -3.31 4.58 2.44; C12 -2.50 2.58 2.87; H13 -1.45 2.78 3.10; Ti(s) -2.95 0.35 -0.91; Si(s) -1.04 -1.21 -0.69; Si(s) -4.55 -1.39 0.06"}, "run_times": ["a search for a fragment's poses with the learned potential PET-MAD (85 atoms): 1,108 s on 16 vCPUs (AMD EPYC).", "relaxations with a learned potential, and not DFT (85 atoms): 27 s on one shared H100.", "rev-vdW-DF2 relaxation of a slab, 6 runs (72 to 85 atoms): 25 to 298 s each on 16 vCPUs (AMD EPYC).", "rev-vdW-DF2 single point on a slab, with a search for lower electronic states, 4 runs (72 to 85 atoms): 14 to 373 s each on 16 vCPUs (AMD EPYC).", "r²SCAN+rVV10 single point on a slab, with a search for lower electronic states, 2 runs (72 to 85 atoms): 85 to 156 s each on 16 vCPUs (AMD EPYC).", "optB88-vdW single point on a slab, with a search for lower electronic states, 2 runs (72 to 85 atoms): 27 to 43 s each on 16 vCPUs (AMD EPYC).", "RPBE single point on a slab, with a search for lower electronic states, 2 runs (72 to 85 atoms): 19 to 65 s each on 16 vCPUs (AMD EPYC).", "rev-vdW-DF2 force constants of an adsorbate by finite differences in the DFT code, 3 runs (85 atoms): 288 to 587 s each on 16 vCPUs (AMD EPYC)."]}